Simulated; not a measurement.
{"formula": "K2VO(P2O7)", "space_group": "P4bm", "property": "band gap and magnetic moments under pressure", "method": {"name": "r²SCAN+U (U = 1 eV on V), from cells of slightly less and more volume with the shape and atoms relaxed, at 0 K", "program": "dft", "known_error": "In our tests of r²SCAN on nine mostly stiff crystals without moments, the gap's dE/d ln V was on average 1.0 eV from the measured one and its dE/dP 7 meV per GPa, though a soft crystal's error per GPa can be many times that, and those tests say nothing of a magnet's slopes."}, "notes": ["The remaining notes are on the crystal's structure and ground state.", "r²SCAN+U can choose the wrong magnetic order, or give one to a crystal that really has none.", "A U can give moments to a compound with one d electron that really has none, as it does the metal SrVO₃, and VO₂, whose ions really pair."], "caution": "Some of these results are doubtful; see the notes after them.", "values": {"gap_slope_with_pressure_meV_per_GPa": 3.3, "gap_slope_with_log_volume_eV": -0.14, "least_direct_gap_slope_with_log_volume_eV": -0.14, "log_moment_slope_with_log_volume": 0.1, "hydrostatic_bulk_modulus_GPa": 42.5}, "structure": {"cell": {"a": 8.323, "c": 5.365}, "sites": [["K", "4c", 0.1716, 0.6716, 0], ["V", "2a", 0, 0, 0.473], ["P", "4c", 0.3717, 0.8717, 0.4839], ["O", "2a", 0, 0, 0.7693], ["O", "2b", 0.5, 0, 0.3721], ["O", "4c", 0.3738, 0.8738, 0.7611], ["O", "8d", 0.0757, 0.2138, 0.3619]], "relaxed_in": "r²SCAN+U (U = 1 eV on V)", "starting_structure": "a measured one from the Crystallography Open Database"}, "ground_state": {"method": "r²SCAN+U", "program": "dft", "energy_above_hull_meV_per_atom": 2, "band_gap_eV": 2.61, "magnetic_order": "antiferromagnetic"}, "notes_on_the_results": {"notes": ["With 2% less and more volume (steps of 0.02 in ln V), and the shape and atoms relaxed, in the same magnetic order, the pressure changes by +0.89 and −0.81 GPa, which is a bulk modulus of 42.5 GPa. Each 1% of volume changes a by 0.10% and c by 0.80%.", "The r²SCAN+U gap changes by +2 meV when squeezed and by −3 meV when stretched, so dE/d ln V is −0.14 eV and dE/dP is 3.3 meV per GPa.", "The gap stays direct, so the least direct gap has nearly the same slope.", "The integral of the spin density's size, which is 0.10 μB per atom, changes by −0.21% when squeezed and by +0.21% when stretched, so d ln m/d ln V is 0.10.", "A slope of under 1 eV in the volume is within the method's error, so even its sign is unsure."]}, "run_times": {"this_property": ["r²SCAN+U relaxation in a fixed cell, 5 runs (26 atoms, 175 k-points, spin-polarised): from 46 s (2 steps) to 1.8 min (5 steps) on 16 vCPUs (AMD EPYC), summing to 6.0 min.", "r²SCAN+U single point with band energies, 3 runs (26 atoms, 175 k-points, bands at 35 k-points, spin-polarised): 39 to 47 s each on 16 vCPUs (AMD EPYC), summing to 2.2 min.", "Together these used 2.2 vCPU-hours."]}}